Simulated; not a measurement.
{"formula": "In3UCl7", "space_group": "Cm", "property": "Bader charges", "method": {"name": "r²SCAN+U (U = 1 eV on uranium), with Bader's analysis of the density", "program": "our DFT code", "known_error": "In our tests on over 100 crystals, our DFT code's and VASP's mean charges of an element differed by 0.01 e in the median, and by about 0.3 e at most, in perchlorates, where our DFT code's match a calculation with all the electrons."}, "notes": ["A Bader charge is not an oxidation state: in a salt it's usually smaller, and in an alloy it also counts how the atoms share the space.", "Our own script averages the atoms' charges, and gives any maximum of the density on a bond between two like atoms of a non-metal or metalloid to those atoms.", "The values leave out spin–orbit coupling.", "The remaining notes are on the crystal's structure and ground state.", "The ground state's moments on uranium are the spins alone, without the orbital moments that spin–orbit coupling brings. The real moments on uranium, and their order, may be quite different, or they may vanish.", "In our tests on UO₂, CeO₂ and CeF₃, the gap in r²SCAN+U was about 1 to 3 eV too narrow (against the measured gaps in Chen and Kaltsoyannis, J. Phys. Chem. C 126, 11426, 2022; Lukens et al., Chemical Science, 2023; and Itoh et al., Journal of Luminescence, 2009).", "r²SCAN+U can choose the wrong magnetic order, or give one to a crystal that really has none."], "caution": "The crystal's structure or ground state is in some doubt; see the notes after the results.", "structure": {"cell": {"a": 11.015, "b": 9.301, "c": 8.614, "beta": 126.89}, "sites": [["In", "2a", 0, 0, 0], ["In", "4b", 0.1092, 0.2041, 0.6061], ["U", "2a", 0.5757, 0, 0.1572], ["Cl", "2a", 0.3033, 0, 0.0663], ["Cl", "2a", 0.6443, 0, 0.5422], ["Cl", "2a", 0.8302, 0, 0.1971], ["Cl", "4b", 0.1689, 0.2304, 0.3171], ["Cl", "4b", 0.4483, 0.1797, 0.8456]], "relaxed_in": "r²SCAN+U (U = 1 eV on uranium)", "starting_structure": "a calculated one from the Alexandria database"}, "values": {"mean_charges_e": {"In": 0.81, "U": 2.44, "Cl": -0.7}, "mean_basin_volumes_Å3": {"In": 32.5, "U": 19.0, "Cl": 32.5}}, "ground_state": {"method": "r²SCAN+U", "program": "our DFT code", "energy_above_hull_meV_per_atom": 61, "magnetic_order": "ferromagnetic", "kind_of_order_is_decided_in_this_method": false}, "notes_on_the_results": {"notes": ["The basins leave out 2% of the cell, where the density is under 0.001 electrons per bohr³.", "The remaining notes are on the crystal's structure and ground state.", "The magnetic order is undecided, since the lowest states are too close to rank with confidence. The spins lie 7.2 Å or more apart and hardly couple, so they would be paramagnetic at all but the lowest temperatures.", "The gap depends on the order: in r²SCAN+U and on the same k-points, another state, with opposed spins and no net moment, has a gap that is 0.14 eV wider."]}, "run_times": {"this_property": ["Our DFT code, r²SCAN+U single point with Bader charges (11 atoms, 128 k-points, spin-polarised): 95 s on 16 vCPUs (Intel Xeon)."]}}